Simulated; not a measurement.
{"formula": "NiGeF6", "space_group": "R-3", "property": "Bader charges", "method": {"name": "r²SCAN+U (U = 2.4 eV on Ni), with Bader's analysis of the density", "program": "our DFT code", "known_error": "In our tests on over 100 crystals, our DFT code's and VASP's mean charges of an element differed by 0.01 e in the median, and by about 0.3 e at most, in perchlorates, where our DFT code's match a calculation with all the electrons."}, "notes": ["A Bader charge is not an oxidation state: in a salt it's usually smaller, and in an alloy it also counts how the atoms share the space.", "Our own script averages the atoms' charges, and gives any maximum of the density on a bond between two like atoms of a non-metal or metalloid to those atoms.", "The remaining notes are on the crystal's structure and ground state.", "In our tests on five chlorides and bromides, the gap in r²SCAN with a U was up to 1.5 eV too narrow. We have tested no fluoride, whose gap may be several eV too narrow.", "r²SCAN+U can choose the wrong magnetic order, or give one to a crystal that really has none."], "structure": {"cell": {"a": 4.914, "c": 13.203}, "sites": [["Ni", "3a", 0, 0, 0], ["Ge", "3b", 0, 0, 0.5], ["F", "18f", 0.0212, 0.382, 0.2454]], "relaxed_in": "r²SCAN+U (U = 2.4 eV on Ni)", "starting_structure": "a calculated one, made by putting other elements into a structure from the Materials Project or the Crystallography Open Database and relaxing it with the learned potential PET-OMat"}, "values": {"mean_charges_e": {"Ni": 1.56, "Ge": 2.83, "F": -0.73}, "mean_basin_volumes_Å3": {"Ni": 8.7, "Ge": 5.4, "F": 13.0}}, "ground_state": {"method": "r²SCAN+U", "program": "our DFT code", "energy_above_hull_meV_per_atom": 0, "magnetic_order": "antiferromagnetic"}, "run_times": {"this_property": ["Our DFT code, r²SCAN+U single point with Bader charges (16 atoms, 256 k-points, spin-polarised): 17 s on 16 vCPUs (AMD EPYC)."]}}